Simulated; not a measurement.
{"formula": "CuS", "space_group": "P6_3/mmc", "property": "the optical frequencies, with the atoms that move in each", "method": {"name": "lattice dynamics at Γ, starting from the crystal as relaxed in vdW-DF2", "program": "VASP 6.6.1", "run_in": "vdW-DF2", "as_run": ["VASP calculated the vibrations at Γ from displacements in vdW-DF2, for the relaxed crystal."], "in_general": "The harmonic frequencies at the zone centre of the primitive cell are calculated in the ground state's own method and magnetic order, for a metal or an insulator. They leave out the longitudinal shift, anharmonicity and the rest of the zone, so they can't show that a crystal is stable. Against 15 or more crystals' measurements, r²SCAN's and HSE06's highest frequency was typically 2 or 3% off, more if soft. Our DFT code gives the force constants, or VASP the forces on displaced atoms, from which our own scripts take them. The scripts impose the crystal's symmetry and the acoustic sum rule, and find the modes."}, "notes": ["VASP calculated the vibrations at Γ from displacements in vdW-DF2, for the relaxed crystal."], "values": {"lowest_optical_vibration_at_Γ_in_cm⁻¹": 22, "highest_vibration_at_Γ_without_the_longitudinal_shift_in_cm⁻¹": 376}, "structure": {"cell": {"a": 3.932, "c": 17.154}, "sites": [["Cu", "2c", "1/3", "2/3", 0.25], ["Cu", "4f", "1/3", "2/3", 0.6051], ["S", "2d", "1/3", "2/3", 0.75], ["S", "4e", 0, 0, 0.0632]], "relaxed_in": "vdW-DF2", "starting_structure": "a measured one from the Crystallography Open Database"}, "notes_on_the_results": {"notes": ["Optical vibrations at Γ in cm⁻¹, each with the element that has the largest share of its kinetic energy: 22 (×2, 68% Cu), 26 (×2, 69% Cu), 27 (×2, 70% Cu), 56 (100% Cu), 57 (×2, 83% Cu), 59 (×2, 83% Cu), 61 (94% Cu), 85 (81% Cu), 91 (94% Cu), 116 (100% Cu), 136 (61% S), 181 (94% S), 182 (81% S), 188 (×2, 69% S), 188 (×2, 69% S), 217 (99% S), 223 (×2, 83% S), 224 (×2, 83% S), 289 (×2, 68% S), 290 (×2, 68% S), 373 (100% S), 376 (100% S).", "Each element's frequency in cm⁻¹, if one of its atoms moved in every primitive cell, all in step, with the other atoms held, as a root mean square over sites and directions: Cu 118 and S 223. That leaves out the forces between an atom and its own copies, the nearest 3.9 Å away, so an atom that moved alone could be far faster. The root mean square of all the frequencies at Γ, with the three acoustic ones as zero, is 178 cm⁻¹."]}, "run_times": {"this_calculation": ["VASP, vdW-DF2 forces in one displaced cell for Γ phonons, 12 runs (12 atoms, 507 k-points): 2.5 to 17 min each on 16 vCPUs, summing to 80 min."]}}